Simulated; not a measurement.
{"formula": "KBiSnS3", "space_group": "P2_1/m", "property": "effective masses", "method": {"name": "r²SCAN+rVV10 without spin–orbit coupling or phonons, as the bare bands' conductivity masses, averaged over each edge's carriers at 300 K", "program": "The DFT code and BoltzTraP2 26.3.1", "known_error": "Without spin–orbit coupling, masses in compounds of Tl, Pb, Bi, Po or At can be far off, and in our tests on two lead chalcogenides were about four times the measured ones or more."}, "notes": ["The layers lie in the ab plane.", "A carrier's mass is the harmonic mean over directions.", "The distance to the next band is the least at one k-point, among the states within 0.1 eV of the edge.", "Spin–orbit coupling on its heavy atoms can change the masses markedly.", "Coordinates of k are in the reciprocal axes of the conventional cell.", "The remaining notes are on the crystal's structure and ground state.", "Without spin–orbit coupling, the gap in r²SCAN+rVV10 of a compound of Pb, Bi or Po can be far wider than the real one, as it is in PbTe and Bi₂Te₃.", "With spin–orbit coupling a gap in r²SCAN+rVV10 is usually too narrow, so it needn't be nearer the real one than the gap without."], "caution": "The crystal's structure or ground state is in some doubt; see the notes after the results.", "values": {"electron_mass_mₑ": 0.42, "electron_masses_by_direction_mₑ": {"along b": 0.23, "normal to the ab plane": 0.43, "along a": 1.9}, "electron_mass_within_layers_mₑ": 0.41, "electron_density_of_states_mass_mₑ": 0.89, "effective_density_of_conduction_states_at_300_K_per_cm3": 2.1e+19, "conduction_bottom_at": "zone-boundary point k = (0, 0, 0.5)", "distance_to_the_next_conduction_band_eV": 0.72, "hole_mass_mₑ": 1.5, "hole_masses_by_direction_mₑ": {"at 4° from c": 0.73, "along b": 1.7, "at 4° from the normal to the bc plane": 11}, "hole_mass_within_layers_mₑ": 2.7, "hole_density_of_states_mass_mₑ": 3.1, "effective_density_of_valence_states_at_300_K_per_cm3": 1.3e+20, "valence_top_at": "near k = (0.46, 0.08, 0.01)", "distance_to_the_next_valence_band_eV": 0.09}, "structure": {"cell": {"a": 7.549, "b": 3.987, "c": 11.629, "beta": 106.46}, "sites": [["K", "2e", 0.079, 0.25, 0.18], ["Bi", "2e", 0.5667, 0.25, 0.1509], ["Sn", "2e", 0.3012, 0.25, 0.5435], ["S", "2e", 0.254, 0.25, 0.95], ["S", "2e", 0.5846, 0.25, 0.7362], ["S", "2e", 0.8516, 0.25, 0.3722]], "relaxed_in": "r²SCAN+rVV10", "starting_structure": "a calculated one from the Alexandria database"}, "ground_state": {"method": "r²SCAN+rVV10", "program": "dft", "energy_above_hull_meV_per_atom": 43, "magnetic_order": "none"}, "notes_on_the_results": {"notes": ["The remaining notes are on the crystal's structure and ground state.", "The crystal's relaxation moved far from the starting structure."]}, "run_times": {"this_property": ["r²SCAN+rVV10 single point with band energies, 6 runs (12 atoms, 24 k-points): from 7 s (bands at 52 k-points) to 28 s (bands at 320 k-points) on 16 vCPUs (Intel Xeon), summing to 1.9 min.", "r²SCAN+rVV10 single point with band energies (12 atoms, 24 k-points, bands at 1 k-point): 8 s on 4 vCPUs (Intel Xeon).", "BoltzTraP2, band interpolation and Boltzmann transport (12 atoms, 4 bands, 805 irreducible k-points): 25 s on 4 vCPUs (Intel Xeon).", "Together these used 32 vCPU-minutes."]}}